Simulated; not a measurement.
{"material": "amorphous SiO₂/largely crystalline HfO₂ with an oxide layer of 75% W and 25% Na", "family": "dipole layers between amorphous silica and largely crystalline hafnia", "design": {"dopant": "W", "codopant": "Na", "share": 25}, "added_cations_1e14_per_cm2": {"Na": 1.81, "W": 5.44}, "method": "Learned potentials made this structure. NEP89 quenched the two films, and PET-MAD relaxed them, and then, with every mass set to 25 u, melted the middle of the stack at 5000 K, held it at 3200 K for 4.5 ps, cooled it to 1400 K in 9 ps and then to 100 K, and relaxed it. r²SCAN at 500 eV (PAW, Γ point, dipole correction) then relaxed it for up to 12 steps, towards 0.12 eV/Å. Atoms tagged 0 stayed where the potentials put them, and those tagged 2 moved as one body. The undoped stacks' and crystalline oxides' values were calculated beforehand in the DFT code, with the same PAW files. A threshold shift is the vacuum step of a blank, which is the same stack with a layer of HfO₂, less this stack's.", "check_against_measurements": "This method missed its check: for six elements, differences between mean shifts were 0.32 V off, where 0.25 was allowed and predicting no change gives 0.44. That supports a large change's direction, and not its size. The other quantities are unchecked. No measured shift was compared for Na. No measured shift was compared for W.", "limits": "There is no silicon channel, gate metal or fixed charge, and the layer was put at the interface by hand. The potentials have no explicit long-range electrostatics. PET-MAD's energies favour large dipoles more than r²SCAN's do, so it probably exaggerates differences between layers. The slab's free faces can set its gap. The melt's height is fixed by an assumed volume for each oxide, which the added thickness mostly repeats.", "note": "This is one small glass. Its step scatters from glass to glass by 0.6 to 1.2 V, depending on the layer, so only the mean of many is a prediction. A state's shares are as the DFT code divides it among the atoms, and another division would give other shares.", "zero_of_the_shifts": "The blank only adds HfO₂ to HfO₂, which should shift nothing, yet its vacuum step lies 0.26 ± 0.05 V from that of the stack with no layer, for an unknown cause. So the zero of these shifts is unsure by about that much, and those from the blank were mostly more negative than the measured ones.", "threshold_shift_of_all_cells_V": {"mean": -0.614, "standard_error": 0.08, "cells": 126, "mean_from_the_stack_with_no_layer": -0.355}, "r2SCAN": {"vacuum_step_hafnia_less_silica_eV": -0.963, "slab_gap_eV": 2.86, "highest_filled_state_shares": {"O": 0.93, "Si": 0.0, "Hf": 0.06, "W": 0.01, "Na": 0.0}, "lowest_empty_state_shares": {"O": 0.39, "Si": 0.01, "Hf": 0.03, "W": 0.57, "Na": 0.01}, "threshold_shift_V": 0.195, "largest_force_left_eV_per_angstrom": 3.32, "dopants": {"Na": {"effective_coordination_number": 3.68, "oxygen_bond_angstrom": 2.325, "share_of_its_oxygens_on_Si": 0.22, "share_of_its_oxygens_on_Hf": 0.22}, "W": {"effective_coordination_number": 4.49, "oxygen_bond_angstrom": 1.831, "share_of_its_oxygens_on_Si": 0.15, "share_of_its_oxygens_on_Hf": 0.58}}, "Si_O_Si_bridges": 46, "oxygens_on_one_Si": 4, "O_O_bonds": 0}, "structure_from_the_learned_potentials": {"cell_angstrom": [10.5, 10.5, 30.0], "elements": "O Si Si O O Si Si O O Si O O O O O O Si Si O O O O O Si O O O O O Si O O Si Si Si O O O O O Si O Si O O Si O Si O O O O O O Si Si Si O Si O Si O O O O O Si Si Si O O O O O Hf O O O O O Hf O Hf O Hf O O O O Hf O O O O O Hf O Hf Hf O Hf O O Hf Hf O O O O Hf O O Hf O O Hf Hf O Hf Hf O Hf Hf O O O Hf O O O O Hf O Hf O O Hf Hf O O O O O O O O O O O O O W O O O O W W O Na O W O O W Na O O O W O", "tags": "100010010110110111110011000011111010011100101100100110011100101100100111222212212121221211222221122221211212112212211212111111212112211222111111111111111111111111111111111", "positions_angstrom": [[2.06, 2.166, 10.787], [0.858, 0.258, 6.518], [0.683, 7.931, 6.17], [0.767, 7.976, 7.8], [4.86, 3.283, 14.831], [5.648, 7.048, 6.425], [1.409, 3.101, 6.583], [6.96, 8.331, 17.295], [6.904, 7.275, 5.372], [2.374, 1.534, 12.278], [10.288, 9.441, 12.047], [8.52, 2.298, 8.046], [5.356, 2.827, 11.348], [5.089, 0.213, 11.08], [2.857, 6.079, 7.89], [2.148, 10.43, 12.335], [2.252, 6.235, 12.134], [5.194, 1.633, 10.283], [8.65, 7.651, 11.095], [1.771, 8.933, 10.222], [10.346, 3.455, 6.325], [1.143, 9.414, 5.636], [1.382, 2.304, 13.273], [9.121, 9.17, 10.945], [4.306, 6.373, 5.769], [8.108, 4.556, 6.824], [7.948, 8.412, 7.457], [8.141, 2.042, 5.572], [7.745, 9.957, 11.455], [7.675, 2.606, 9.394], [8.818, 5.161, 11.577], [1.938, 6.082, 10.532], [5.058, 6.819, 11.331], [8.178, 8.204, 5.836], [6.197, 9.558, 10.981], [1.36, 10.481, 8.041], [1.685, 6.778, 5.642], [3.996, 1.773, 9.183], [6.413, 9.139, 9.446], [1.737, 7.728, 12.562], [8.206, 0.493, 6.126], [6.148, 6.028, 7.573], [8.453, 3.697, 12.14], [6.993, 0.261, 7.221], [1.482, 5.031, 12.926], [1.382, 9.125, 11.813], [1.627, 2.932, 8.17], [8.802, 3.104, 6.649], [9.853, 9.463, 9.517], [5.395, 8.51, 7.154], [6.852, 3.969, 9.075], [8.47, 2.719, 10.814], [4.369, 6.731, 9.863], [9.749, 0.4, 6.64], [2.838, 5.842, 6.296], [2.71, 2.752, 9.405], [8.014, 6.241, 10.729], [6.469, 6.046, 11.2], [6.639, 9.308, 7.889], [1.596, 1.596, 5.95], [0.713, 3.728, 13.567], [2.412, 4.269, 6.01], [5.512, 8.321, 11.776], [6.593, 1.436, 9.501], [9.667, 7.594, 5.647], [8.064, 9.692, 5.131], [3.122, 5.781, 9.442], [0.899, 9.18, 8.891], [7.376, 5.182, 8.141], [8.281, 6.068, 9.135], [9.686, 3.463, 13.143], [3.39, 4.203, 9.613], [4.706, 6.634, 23.057], [4.376, 8.383, 24.868], [3.228, 10.134, 24.442], [7.185, 4.884, 24.822], [10.413, 4.847, 21.143], [9.63, 8.386, 24.865], [7.228, 10.137, 22.863], [3.7, 5.03, 16.947], [0.564, 1.384, 23.336], [7.975, 7.651, 14.699], [5.821, 4.883, 23.344], [0.524, 6.761, 19.492], [3.231, 3.133, 24.44], [1.933, 4.889, 24.818], [2.496, 10.476, 20.199], [7.234, 6.628, 22.861], [0.211, 10.17, 19.209], [9.412, 10.252, 20.815], [4.704, 3.134, 23.049], [4.702, 10.136, 23.058], [9.955, 6.637, 23.053], [1.932, 1.384, 24.808], [9.629, 4.889, 24.869], [4.277, 10.06, 20.858], [0.334, 8.48, 21.221], [8.484, 6.634, 24.445], [5.819, 1.386, 23.347], [9.627, 1.38, 24.864], [8.482, 3.135, 24.451], [8.187, 1.267, 20.78], [1.978, 3.138, 22.856], [4.166, 3.257, 20.759], [6.718, 4.788, 18.611], [7.234, 3.134, 22.864], [4.672, 0.959, 16.245], [9.954, 3.138, 23.06], [0.22, 1.374, 21.244], [1.642, 1.387, 18.941], [9.948, 10.134, 23.047], [7.188, 8.383, 24.814], [1.227, 4.732, 19.552], [1.978, 10.131, 22.855], [1.983, 6.633, 22.856], [9.247, 2.894, 20.832], [9.52, 6.828, 20.809], [4.373, 1.388, 24.868], [6.948, 8.264, 19.448], [3.231, 6.633, 24.443], [5.408, 4.862, 21.309], [4.451, 3.027, 17.061], [4.424, 6.576, 20.746], [5.649, 8.394, 21.169], [2.308, 2.958, 20.092], [8.263, 9.884, 18.843], [0.569, 4.888, 23.341], [4.915, 3.776, 19.036], [1.935, 8.386, 24.812], [6.31, 1.088, 13.729], [3.89, 1.449, 18.55], [8.482, 10.133, 24.444], [7.185, 1.388, 24.823], [1.609, 8.578, 19.489], [10.189, 8.743, 16.909], [4.375, 4.88, 24.863], [0.568, 8.387, 23.337], [5.817, 8.385, 23.344], [7.907, 3.888, 19.815], [4.969, 1.42, 21.225], [6.296, 3.572, 17.099], [5.291, 6.643, 15.592], [8.33, 8.504, 20.971], [2.958, 5.316, 20.375], [0.734, 3.902, 15.185], [2.333, 6.879, 15.387], [4.28, 8.693, 16.629], [0.533, 4.965, 17.611], [8.349, 0.121, 16.1], [2.641, 7.331, 18.09], [3.81, 1.782, 12.924], [6.998, 7.087, 16.032], [3.16, 8.178, 20.689], [8.074, 6.56, 19.431], [0.024, 2.967, 19.096], [9.043, 3.166, 16.654], [5.505, 2.549, 13.333], [9.422, 10.235, 17.398], [7.096, 3.605, 13.024], [7.921, 9.981, 13.99], [7.763, 5.729, 16.865], [4.15, 10.315, 17.5], [0.11, 1.206, 17.236], [2.359, 10.068, 17.72], [0.23, 3.302, 16.892], [0.088, 6.696, 16.029], [3.9, 6.209, 12.333], [5.542, 6.63, 19.072], [5.195, 9.709, 18.994], [3.538, 6.801, 16.605], [2.082, 2.677, 17.32]]}, "structure_after_r2SCAN": {"cell_angstrom": [10.5, 10.5, 30.0], "elements": "O Si Si O O Si Si O O Si O O O O O O Si Si O O O O O Si O O O O O Si O O Si Si Si O O O O O Si O Si O O Si O Si O O O O O O Si Si Si O Si O Si O O O O O Si Si Si O O O O O Hf O O O O O Hf O Hf O Hf O O O O Hf O O O O O Hf O Hf Hf O Hf O O Hf Hf O O O O Hf O O Hf O O Hf Hf O Hf Hf O Hf Hf O O O Hf O O O O Hf O Hf O O Hf Hf O O O O O O O O O O O O O W O O O O W W O Na O W O O W Na O O O W O", "tags": "100010010110110111110011000011111010011100101100100110011100101100100111222212212121221211222221122221211212112212211212111111212112211222111111111111111111111111111111111", "positions_angstrom": [[2.178, 2.143, 10.773], [0.858, 0.258, 6.518], [0.683, 7.931, 6.17], [0.767, 7.976, 7.8], [5.158, 3.511, 14.679], [5.648, 7.048, 6.425], [1.409, 3.101, 6.583], [8.056, 8.828, 17.005], [6.904, 7.275, 5.372], [2.483, 1.533, 12.276], [10.343, 9.538, 12.011], [8.52, 2.298, 8.046], [5.32, 2.883, 11.251], [5.102, 0.251, 11.042], [2.857, 6.079, 7.89], [2.248, 10.43, 12.329], [2.311, 6.266, 12.109], [5.204, 1.652, 10.216], [8.721, 7.686, 11.088], [1.783, 8.936, 10.214], [10.346, 3.455, 6.325], [1.143, 9.414, 5.636], [1.434, 2.301, 13.218], [9.158, 9.211, 10.937], [4.306, 6.373, 5.769], [8.108, 4.556, 6.824], [7.948, 8.412, 7.457], [8.141, 2.042, 5.572], [7.784, 10.003, 11.411], [7.705, 2.622, 9.391], [8.946, 5.208, 11.472], [1.985, 6.115, 10.517], [5.12, 6.847, 11.305], [8.178, 8.204, 5.836], [6.228, 9.599, 10.978], [1.36, 10.481, 8.041], [1.685, 6.778, 5.642], [4.035, 1.79, 9.087], [6.418, 9.156, 9.442], [1.753, 7.741, 12.551], [8.206, 0.493, 6.126], [6.148, 6.028, 7.573], [8.572, 3.756, 12.039], [6.993, 0.261, 7.221], [1.561, 5.037, 12.875], [1.428, 9.154, 11.804], [1.627, 2.932, 8.17], [8.802, 3.104, 6.649], [9.863, 9.48, 9.496], [5.395, 8.51, 7.154], [6.852, 3.969, 9.075], [8.582, 2.736, 10.749], [4.422, 6.725, 9.842], [9.749, 0.4, 6.64], [2.838, 5.842, 6.296], [2.751, 2.761, 9.37], [8.074, 6.292, 10.696], [6.542, 6.093, 11.19], [6.639, 9.308, 7.889], [1.596, 1.596, 5.95], [0.797, 3.735, 13.511], [2.412, 4.269, 6.01], [5.538, 8.355, 11.754], [6.631, 1.45, 9.508], [9.667, 7.594, 5.647], [8.064, 9.692, 5.131], [3.157, 5.796, 9.432], [0.899, 9.18, 8.891], [7.376, 5.182, 8.141], [8.291, 6.094, 9.101], [9.769, 3.495, 13.072], [3.413, 4.216, 9.592], [6.116, 7.04, 22.765], [5.786, 8.789, 24.576], [4.638, 10.54, 24.15], [8.595, 5.29, 24.53], [11.849, 5.284, 20.872], [11.039, 8.793, 24.573], [8.638, 10.543, 22.57], [4.798, 5.58, 16.819], [1.974, 1.79, 23.044], [8.767, 8.425, 14.25], [7.231, 5.289, 23.052], [1.92, 7.178, 19.211], [4.641, 3.539, 24.148], [3.343, 5.295, 24.526], [3.797, 10.901, 19.944], [8.644, 7.034, 22.568], [1.421, 10.604, 18.908], [10.698, 10.676, 20.568], [6.114, 3.54, 22.757], [6.112, 10.542, 22.766], [11.365, 7.043, 22.76], [3.342, 1.79, 24.516], [11.038, 5.295, 24.576], [5.559, 10.431, 20.626], [1.678, 8.91, 20.936], [9.894, 7.04, 24.153], [7.229, 1.792, 23.055], [11.036, 1.786, 24.572], [9.892, 3.541, 24.158], [9.502, 1.707, 20.514], [3.388, 3.544, 22.564], [5.58, 3.63, 20.414], [8.285, 5.118, 18.11], [8.644, 3.54, 22.572], [6.137, 1.484, 16.177], [11.364, 3.544, 22.768], [1.56, 1.775, 20.952], [2.824, 1.866, 18.83], [11.358, 10.54, 22.755], [8.597, 8.79, 24.522], [2.628, 5.12, 19.201], [3.388, 10.537, 22.563], [3.393, 7.039, 22.564], [10.449, 3.39, 20.71], [10.91, 7.216, 20.473], [5.783, 1.794, 24.576], [8.294, 8.618, 19.124], [4.64, 7.039, 24.151], [6.671, 5.258, 21.061], [5.586, 3.584, 16.845], [5.805, 6.964, 20.409], [7.005, 8.802, 20.846], [3.627, 3.401, 19.964], [9.455, 10.327, 18.55], [1.979, 5.294, 23.049], [6.51, 4.069, 18.751], [3.345, 8.792, 24.52], [6.492, 1.199, 13.502], [4.944, 2.026, 18.249], [9.892, 10.539, 24.152], [8.595, 1.794, 24.531], [2.918, 9.062, 19.223], [11.36, 9.213, 16.593], [5.785, 5.286, 24.571], [1.978, 8.794, 23.045], [7.227, 8.791, 23.052], [9.152, 4.495, 19.812], [6.308, 1.798, 20.927], [7.316, 4.309, 16.465], [6.344, 7.115, 15.331], [9.683, 8.872, 20.641], [4.394, 5.755, 19.813], [0.877, 3.916, 15.109], [3.354, 7.255, 15.106], [5.357, 9.248, 16.278], [1.64, 5.46, 17.337], [9.493, 0.56, 15.819], [3.845, 7.909, 17.765], [3.896, 1.832, 12.974], [8.06, 7.67, 15.667], [4.5, 8.575, 20.38], [9.551, 7.013, 18.968], [1.186, 3.427, 19.012], [9.783, 4.055, 17.463], [5.621, 2.641, 13.182], [10.572, 10.674, 17.112], [7.174, 3.702, 12.825], [8.585, 10.685, 13.796], [9.066, 6.365, 16.304], [5.36, 10.815, 17.267], [1.108, 1.773, 17.004], [3.53, 10.665, 17.45], [1.006, 3.768, 17.011], [1.125, 7.115, 15.908], [3.954, 6.238, 12.296], [6.987, 6.977, 18.788], [6.388, 10.212, 18.716], [4.627, 7.3, 16.26], [2.984, 3.464, 17.384]]}, "run_times": ["melt and quench of 2 cells with the learned potential PET-MAD, 64 runs (171 atoms): 2,325 to 6,696 s each on 4 vCPUs (AMD EPYC, Intel Xeon).", "r²SCAN relaxation, 127 runs (171 atoms): 141 to 1,203 s each on 16 vCPUs (AMD EPYC, Intel Xeon).", "HSE06 single point, 4 runs (171 atoms): 728 to 1,085 s each on 16 vCPUs (AMD EPYC, Intel Xeon)."]}